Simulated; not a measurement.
{"step": "SiI2N(CH3)2* → N(CH3)2* + SiI2*", "face": "NbSi₂(10-12)", "about": "Part of a network of reactions for the thermal atomic layer deposition of NbSi2 on itself. The slab was cut from the crystal at rev-vdW-DF2's lattice (a = 4.810, c = 6.607 Å), and is 7.6 Å thick, with its lowest 52% of atoms held and Si outermost. In rev-vdW-DF2 it had the lowest surface energy, by only 1 to 3%, of 24 endings of 6 low-index faces that aren't polar, each in its smallest cell, at chemical potentials midway between those of the film's equilibria with its two neighbouring solids. In rev-vdW-DF2's tests of this slab with Cl, CO and an adatom, a finer k-mesh than the energies' moved an energy of adsorption by up to 0.006 eV (0.5%), a wider cell (where the site was the same) by 0.01 eV (1.0%), and more held layers by 0.03 eV (2.5%), where the percentages are of those energies' mean size.", "method": "Plane-wave PAW DFT in our DFT code. rev-vdW-DF2 made the structures and vibrations, from starts that learned potentials proposed, and r²SCAN+rVV10, optB88-vdW and RPBE are single points on those structures. optB88-vdW is close kin to rev-vdW-DF2, so their agreement shows little, and RPBE has no dispersion, so it binds large fragments too weakly. A star marks what is adsorbed. Each fragment is alone in its cell on a clean face, where a film that grows is crowded and rough. Energies are electronic, with no zero-point energy unless they say so. The slab is Nb27Si60, with its lowest 45 atoms held, in a cell of 1.53 nm² by 25 Å, with a dipole correction. Its k-mesh is 2×2 shifted for structures and 3×3 shifted for energies, which are extrapolated from a Gaussian smearing of 0.2 eV. Each energy had a search for lower electronic states. rev-vdW-DF2's also tested for a magnet, and the other methods have spin only where it found one. Wavenumbers are with the slab held still, so by the reduced mass the stretch of a bond to one of its atoms is too low, by up to about half where that atom is much the lighter. Reactants and products are each at their lowest found, and apart, from runs that aren't among those timed here. Atoms count as bonded within 1.22 times the sum of their covalent radii plus 0.1 Å, and hollows of different stacking aren't told apart.", "search": "The learned potential PET-MAD began 18 scans and 40 guesses with the bonds half made, and refined the lowest, which it also tried at 24 other places. Another learned potential climbed from 32 copies of the lowest tops. DFT tried 3 of the lowest paths, and a lower one may exist. Moves between sites and conformers are taken to be faster than the step. One calculator jumped between all these structures, which is the likely cause of any warning on its trajectory's energy.", "known_errors": ["Against 15 barriers of small molecules on Ru, Rh, Ir and NiAl, derived from measurements (three are those of functionals that match molecular beams, one of them RPBE), the mean absolute error was 0.41 eV (46% of the mean size) in rev-vdW-DF2, 0.50 (55%) in r²SCAN+rVV10, 0.35 (39%) in optB88-vdW and 0.16 (18%) in RPBE. On average rev-vdW-DF2 put the 7 from the gas 0.56 eV (77%) too low, the 5 splittings on the surface 0.29 eV (31%) too low and the 3 recombinations 0.28 eV (22%) too high. In rev-vdW-DF2, 29 differences between them of over 0.2 eV (0.87 on average) were 58% off, and 86% had the right sign. So rev-vdW-DF2 missed our pass mark (0.2 eV and 25%, with differences under 50% off and 85% right in sign). RPBE met it. Trends between faces are barely tested. No measured case had a halogen, a precursor or a large ligand, or was on Mo or a silicide.", "A random 162 steps were searched again on PET-MAD alone, about three times as hard and from another seed. In rev-vdW-DF2 its top was over 0.1 eV lower (about 14% of a typical barrier) in 24, and that much higher in 11. Only 10 of the lower ones were converged saddles that lead to the products, and those were at most 0.5 eV lower.", "As a test of the program alone, VASP made r²SCAN+rVV10 single points on the same structures for 1099 steps of smaller fragments without spin. Its barriers differed from our DFT code's by a mean 0.004 eV (0.6% of their mean size), and by at most 0.03."], "outcome": "The top is a saddle that was converged on DFT's forces, with a negative curvature along its mode. DFT relaxations from its two sides gave the structures before and after it. Those could stop at 0.05 eV/Å, so either may be a shelf and no true minimum.", "top_above_the_reactants_eV": {"rev-vdW-DF2": 0.5, "r²SCAN+rVV10": 0.54, "optB88-vdW": 0.51, "RPBE": 0.53, "range": "0.04 eV, 8% of their mean size (0.04 eV without RPBE)"}, "reaction_energy_eV": {"rev-vdW-DF2": -0.19, "r²SCAN+rVV10": -0.4, "optB88-vdW": -0.1, "RPBE": -0.18, "range": "0.30 eV, 138% of their mean size (0.30 eV without RPBE)", "signs": "agree"}, "rates": {"about": "By transition-state theory, at kT/h over the highest in free energy of the top and the two sides, with no tunnelling, diffusion or count of equivalent paths. Where two fragments meet, a constant is per site, and is to be multiplied by both coverages. The adsorbate's atoms vibrate harmonically on a rigid slab, with imaginary modes and those under 50 cm⁻¹ raised to that, which understates the entropy of what is loosely bound.", "°C": [200, 300, 400], "forward": {"rev-vdW-DF2_zero_point_change_to_the_top_eV": -0.04, "rev-vdW-DF2_prefactor_over_the_top_at_300_°C_per_s": "7.7e+12", "log10_rate_constant_per_s": {"rev-vdW-DF2": [7.9, 8.8, 9.5], "r²SCAN+rVV10": [7.5, 8.5, 9.2], "optB88-vdW": [7.8, 8.8, 9.4], "RPBE": [7.7, 8.6, 9.3], "range": [0.4, 0.3, 0.3], "range_without_RPBE": [0.4, 0.3, 0.3]}}, "backward": {"rev-vdW-DF2_zero_point_change_to_the_top_eV": -0.02, "rev-vdW-DF2_prefactor_over_the_top_at_300_°C_per_s": "6.3e+12", "log10_rate_constant_per_s": {"rev-vdW-DF2": [5.7, 6.9, 7.8], "r²SCAN+rVV10": [3.0, 4.7, 5.9], "optB88-vdW": [6.5, 7.6, 8.4], "RPBE": [5.5, 6.8, 7.7], "range": [3.5, 2.9, 2.5], "range_without_RPBE": [3.5, 2.9, 2.5]}}}, "in_rev-vdW-DF2": {"apart": {"SiI2N(CH3)2*": "N to 1 Si; Si to 1 Nb and 1 Si; I to 1 Nb", "N(CH3)2*": "N to 1 Nb and 1 Si", "SiI2*": "I to 1 Nb; Si to 1 Nb and 3 Si"}, "along_the_path": {"before": {"eV_against_the_top_on_the_structures_mesh": -0.37, "parting_N5–Si10_Å": 1.94, "bonded": "N to 1 Si; Si to 1 Nb and 1 Si; I to 1 Nb"}, "top": {"eV_against_the_top_on_the_structures_mesh": 0.0, "parting_N5–Si10_Å": 2.74, "bonded": "N to 1 Si; Si to 1 Nb and 1 Si; I to 1 Nb"}, "after": {"eV_against_the_top_on_the_structures_mesh": -0.17, "parting_N5–Si10_Å": 3.57, "bonded": "N to 1 Si; Si to 1 Nb and 1 Si; I to 1 Nb"}}, "at_the_top": {"bonds_to_the_slab_Å": {"N5–Si(s)": [1.81], "Si10–Nb(s)": [2.49], "Si10–Si(s)": [2.69], "I12–Nb(s)": [3.04]}, "own_bonds_Å": {"C1–N5": 1.46, "N5–C6": 1.47, "Si10–I11": 2.5, "Si10–I12": 2.63}, "bader_charge_e": -0.89, "bader_charges_e": {"C1": 0.31, "N5": -1.37, "C6": 0.31, "Si10": 0.6, "I11": -0.42, "I12": -0.37}, "work_function_eV": {"clean": 4.98, "with_it": 4.54}, "d_band_centre_of_the_bonded_atoms_when_clean_eV": 0.62, "largest_move_of_a_slab_atom_Å": 0.2, "wavenumbers_cm-1": "136i 22 31 40 64 78 95 101 122 165 219 249 269 277 309 346 385 509 912 1024 1066 1113 1124 1213 1381 1405 1408 1424 1428 1447 2861 2885 2946 2949 2992 2994", "structure_Å": "C1 0.00 0.00 2.15; H2 0.29 0.03 3.21; H3 0.41 0.89 1.65; H4 -1.11 0.04 2.08; N5 0.52 -1.22 1.53; C6 0.04 -2.39 2.27; H7 -1.06 -2.44 2.28; H8 0.40 -2.34 3.31; H9 0.42 -3.32 1.82; Si10 3.16 -0.52 1.29; I11 3.35 0.93 3.32; I12 3.85 -2.86 2.27; Si(s) 0.73 -1.26 -0.27; Nb(s) 3.12 -0.20 -1.18; Si(s) 5.51 -0.69 0.01; Nb(s) 4.50 -3.13 -0.69"}}, "doubts": ["Some of these results are doubtful; see the notes after them."], "notes_on_the_results": {"doubts": ["SiI2* moves distant atoms of the slab by up to 0.8 Å, so its energy may include a change of the face itself."]}, "run_times": ["a search for a fragment's poses with the learned potential PET-MAD (99 atoms): 677 s on 16 vCPUs (AMD EPYC).", "a search for a step's saddles with the learned potential PET-MAD (99 atoms): 433 s on 16 vCPUs (AMD EPYC).", "rev-vdW-DF2 search for a saddle and its ends in our DFT code, with the learned potential PET-MAD choosing the steps (99 atoms): 805 s on 16 vCPUs (AMD EPYC).", "rev-vdW-DF2 relaxation of a slab in our DFT code (87 atoms): 33 s on 16 vCPUs (AMD EPYC).", "rev-vdW-DF2 single point on a slab in our DFT code, with a search for lower electronic states, 3 runs (87 to 99 atoms): 16 to 513 s each on 16 vCPUs (AMD EPYC, Intel Xeon).", "r²SCAN+rVV10 single point on a slab in our DFT code, with a search for lower electronic states, 2 runs (87 to 99 atoms): 89 to 159 s each on 16 vCPUs (AMD EPYC).", "optB88-vdW single point on a slab in our DFT code, with a search for lower electronic states, 2 runs (87 to 99 atoms): 48 to 196 s each on 16 vCPUs (AMD EPYC, Intel Xeon).", "RPBE single point on a slab in our DFT code, with a search for lower electronic states, 2 runs (87 to 99 atoms): 24 to 115 s each on 16 vCPUs (AMD EPYC, Intel Xeon).", "searches for saddles and their ends with a learned potential, and not DFT (99 atoms): 29 s on one shared H100.", "rev-vdW-DF2 force constants of an adsorbate by finite differences in our DFT code, 2 runs (99 atoms): 643 to 872 s each on 16 vCPUs (AMD EPYC, Intel Xeon)."]}